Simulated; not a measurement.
{"formula": "Cs2GeSe4", "space_group": "C2/m", "property": "orbital make-up of the electronic states", "method": {"name": "r²SCAN+rVV10, with Löwdin's projections of the states", "program": "our DFT code", "known_error": "In our tests on 61 crystals, our DFT code and VASP agreed within 0.05 eV on a centre and 1 point on a share nine times in ten, but another choice of orbitals often changes a share by 10 to 60% of itself, and typically moves a centre by 0.1 eV, or by 0.3 for an early metal's d and 0.7 for a metal's p."}, "notes": ["Our DFT code projects the states on free atoms' orbitals, made orthogonal by Löwdin's method, and our own script averages over energy, so counts and shares are approximate.", "A shell's centre is the mean energy of the middle 80% of its filled states, over all its element's atoms, and its marks are the means around their 10% and 90% points. Its count includes its share of the bonds, so a formally empty shell has one too.", "Energies are from the valence-band top, and states are counted down to −17 eV. A shell may have gaps between its marks, so its centre is a mean and needn't be a level. Weight in a distant band can pull a mark far out, and the centre too.", "The shares of the highest filled and the lowest empty state are means over any states that are degenerate with them. Those within 0.3 eV can differ, since a flatter band nearby can outweigh that state.", "The rest of the states lies in shells that aren't named, such as most elements' outer s, or in no orbital, as between the atoms. Most metals' empty p shells aren't projected on, so their neighbours' counts and shares take in part of that weight.", "The empty d shell of Cs isn't projected on, so the other atoms' shares take in part of that weight.", "These states are calculated without spin–orbit coupling, which would split Cs 5p and Se 4p.", "The remaining notes are on the crystal's structure and ground state.", "The gap in r²SCAN+rVV10 is typically 20 to 30% too narrow, by our tests."], "caution": "The crystal's structure or ground state is in some doubt; see the notes after the results.", "values": {"filled_shells": {"Cs 5p": {"electrons_per_atom": 6.0, "centre_eV": -7.92, "lower_mark_eV": -8.1, "upper_mark_eV": -7.7}, "Ge 4s": {"electrons_per_atom": 1.3, "centre_eV": -9.35, "lower_mark_eV": -13.8, "upper_mark_eV": -6.4}, "Ge 4p": {"electrons_per_atom": 2.3, "centre_eV": null, "lower_mark_eV": null, "upper_mark_eV": -2.0}, "Se 4p": {"electrons_per_atom": 4.6, "centre_eV": -1.91, "lower_mark_eV": -5.4, "upper_mark_eV": -0.5}}, "shares_within_0.3_eV_of_the_valence_band_top_percent": {"Se 4p": 96, "Ge 4p": 1, "the rest": 3}, "shares_within_0.3_eV_of_the_conduction_band_bottom_percent": {"Se 4p": 67, "Ge 4s": 11, "Ge 4p": 3, "the rest": 19}, "shares_of_the_highest_filled_state_percent": {"Se 4p": 96, "Ge 4p": 1, "the rest": 3}, "shares_of_the_lowest_empty_state_percent": {"Se 4p": 47, "Ge 4s": 21, "Ge 4p": 3, "the rest": 29}}, "structure": {"cell": {"a": 15.293, "b": 7.615, "c": 10.082, "beta": 121.8}, "sites": [["Cs", "4i", 0.0897, 0, 0.3555], ["Cs", "4i", 0.3407, 0, 0.2157], ["Ge", "4i", 0.3415, 0, 0.7966], ["Se", "4i", 0.182, 0, 0.7689], ["Se", "4i", 0.3736, 0, 0.5995], ["Se", "8j", 0.0863, 0.2489, 0.0319]], "relaxed_in": "r²SCAN+rVV10", "starting_structure": "a calculated one from the Materials Project"}, "ground_state": {"method": "r²SCAN+rVV10", "program": "our DFT code", "energy_above_hull_meV_per_atom": 0, "magnetic_order": "none"}, "notes_on_the_results": {"notes": ["Part of Ge 4p lies far down, among the s bands, which pull its lower mark down to −12.4 eV, and can pull its centre too, which comes out at −5.39 eV, so neither is given as a value.", "The highest energy at which Cs 5p holds most of the states is −7.77 eV, and the next band begins 0.20 eV above that.", "The remaining notes are on the crystal's structure and ground state.", "Learned potentials relaxed some other structures of this formula and put them higher, and DFT didn't calculate them, so one may still be lower."]}, "run_times": {"this_property": ["Our DFT code, r²SCAN+rVV10 single point with density of states (14 atoms, 4×4×4 k-mesh, 9×9×9 k-mesh for the density of states): 71 s on 16 vCPUs (AMD EPYC)."]}}